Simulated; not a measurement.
{"formula": "C16H11ClN2OS2", "space_group": "P-1", "property": "relaxed structure and formation energy", "method": {"name": "r²SCAN+rVV10", "program": "dft", "known_error": "On molecular and organic crystals with hydrogen in our tests, none with a Hubbard U, it put 14 formation energies 0.1 eV per atom below their measured enthalpies, and made volumes 5% too small, on average. Its competing phases and elements may have used any of our builds. Put on one zero, their energies agreed within 0.13 meV per atom in nine of ten, but about one magnetic run in fifty ended in another state."}, "notes": ["The hull is built from a list of measured and predicted phases of these elements, in the same method. Most of those were relaxed by a learned potential and then loosely by DFT, which in a few left the potential's cell as it was.", "The formation energy leaves out zero-point energy, which matters with so much hydrogen.", "The cohesive energy is relative to free atoms, and not to free molecules.", "An organic compound can lie far above the hull and still keep, since its bonds change only over high barriers.", "The groups are judged by their atoms' distances, and leave out bonds to metals.", "A label such as C1 counts that element's sites, in the structure's order.", "The formation energy is relative to graphite, H₂ molecules, O₂ molecules, N₂ molecules, orthorhombic S₈ and Cl₂ molecules.", "Our list of phases has no other structure of this formula, so none was compared.", "In a crystal of molecules, the gap in r²SCAN+rVV10 was typically 35 to 45% narrower than by G₀W₀ in our tests."], "structure": {"cell": {"a": 7.981, "b": 8.812, "c": 12.142, "alpha": 104.5, "beta": 93.13, "gamma": 113.71}, "sites": [["C", "2i", 0.0367, 0.3267, 0.2898], ["C", "2i", 0.0426, 0.1847, 0.2111], ["C", "2i", 0.1668, 0.2174, 0.5551], ["C", "2i", 0.1716, 0.2896, 0.6714], ["C", "2i", 0.2019, 0.458, 0.357], ["C", "2i", 0.2112, 0.1753, 0.1986], ["C", "2i", 0.2188, 0.0268, 0.11], ["C", "2i", 0.2413, 0.7175, 0.0653], ["C", "2i", 0.2549, 0.1097, 0.5211], ["C", "2i", 0.2531, 0.4755, 0.9332], ["C", "2i", 0.2601, 0.2489, 0.7546], ["C", "2i", 0.2636, 0.3106, 0.8799], ["C", "2i", 0.3448, 0.0704, 0.6038], ["C", "2i", 0.3438, 0.1367, 0.7197], ["C", "2i", 0.371, 0.45, 0.348], ["C", "2i", 0.3749, 0.3086, 0.2682], ["H", "2i", 0.0856, 0.9181, 0.8424], ["H", "2i", 0.0939, 0.6643, 0.7029], ["H", "2i", 0.0937, 0.2448, 0.4905], ["H", "2i", 0.1036, 0.3737, 0.6975], ["H", "2i", 0.097, 0.9606, 0.0417], ["H", "2i", 0.252, 0.0555, 0.4301], ["H", "2i", 0.3434, 0.0677, 0.0715], ["H", "2i", 0.4087, 0.1037, 0.785], ["H", "2i", 0.4146, 0.9875, 0.5782], ["H", "2i", 0.4975, 0.5542, 0.4016], ["H", "2i", 0.5073, 0.3042, 0.2582], ["O", "2i", 0.2794, 0.228, 0.9445], ["N", "2i", 0.2568, 0.7357, 0.9606], ["N", "2i", 0.2629, 0.5969, 0.8867], ["S", "2i", 0.2225, 0.8672, 0.1806], ["S", "2i", 0.2365, 0.5258, 0.0789], ["Cl", "2i", 0.2007, 0.6391, 0.4552]], "relaxed_in": "r²SCAN+rVV10", "before_relaxation": {"source": "a measured one from the Crystallography Open Database", "space_group": "P-1", "cell": {"a": 8.174, "b": 8.941, "c": 12.331, "alpha": 105.11, "beta": 93.31, "gamma": 111.56}, "sites": [["C", "2i", 0.0572, 0.327, 0.2899], ["C", "2i", 0.064, 0.1882, 0.2124], ["C", "2i", 0.168, 0.2178, 0.5589], ["C", "2i", 0.1727, 0.2886, 0.6747], ["C", "2i", 0.2143, 0.4528, 0.3541], ["C", "2i", 0.2252, 0.1748, 0.1973], ["C", "2i", 0.2321, 0.0269, 0.109], ["C", "2i", 0.2401, 0.714, 0.0605], ["C", "2i", 0.2509, 0.1067, 0.5255], ["C", "2i", 0.2513, 0.4739, 0.9316], ["C", "2i", 0.2578, 0.2455, 0.7545], ["C", "2i", 0.2626, 0.3086, 0.8783], ["C", "2i", 0.336, 0.0653, 0.6047], ["C", "2i", 0.3373, 0.132, 0.7187], ["C", "2i", 0.3756, 0.4424, 0.3417], ["C", "2i", 0.3814, 0.3036, 0.2631], ["H", "2i", 0.0416, 0.898, 0.8307], ["H", "2i", 0.0515, 0.6643, 0.7013], ["H", "2i", 0.1099, 0.2447, 0.5045], ["H", "2i", 0.119, 0.3643, 0.6981], ["H", "2i", 0.1318, 0.9821, 0.0472], ["H", "2i", 0.2486, 0.0599, 0.4483], ["H", "2i", 0.3415, 0.0618, 0.0778], ["H", "2i", 0.3918, 0.1009, 0.7723], ["H", "2i", 0.3927, 0.9922, 0.5814], ["H", "2i", 0.4805, 0.5284, 0.3858], ["H", "2i", 0.4906, 0.2962, 0.2542], ["O", "2i", 0.2806, 0.2305, 0.9417], ["N", "2i", 0.2542, 0.7306, 0.9585], ["N", "2i", 0.2605, 0.5897, 0.8845], ["S", "2i", 0.2237, 0.8663, 0.1756], ["S", "2i", 0.2357, 0.5274, 0.075], ["Cl", "2i", 0.2088, 0.6297, 0.4519]]}}, "values": {"formation_energy_eV_per_atom": 0.0, "energy_above_hull_meV_per_atom": 301, "cohesive_energy_eV_per_atom": 5.12, "band_gap_eV": 2.37, "gap_is_direct": false, "least_direct_gap_eV": 2.41, "density_g_per_cm3": 1.55, "volume_Å3_per_atom": 11.29, "magnetic_order": "none", "covalent_groups_of_non_metals_per_formula_unit": {"C16H11ClN2OS2": 1}, "dimensions_of_bonding": 0, "is_polar": false, "nearest_neighbours_Å": {"C–H": 1.08, "C–O": 1.23, "C–N": 1.31, "C–C": 1.38, "C–S": 1.72, "C–Cl": 1.74}, "neighbours": {"C1, C2, C3, C4, C9, C13, C14, C15 and C16": "1 H at 1.08 to 1.09 Å and 2 C at 1.38 to 1.40 Å (C–C–C 119 to 121°)", "C5": "2 C at 1.39 Å (122° apart) and 1 Cl at 1.74 Å", "C6 and C11": "3 C at 1.40 to 1.50 Å", "C7": "2 H at 1.09 Å (109° apart), 1 C at 1.50 Å and 1 S at 1.83 Å (C–C–S 109°)", "C8": "1 N at 1.33 Å and 2 S at 1.72 and 1.73 Å", "C10": "1 N at 1.31 Å, 1 C at 1.47 Å (N–C–C 128°) and 1 S at 1.74 Å", "C12": "1 O at 1.23 Å and 2 C at 1.47 and 1.48 Å", "H1, H2, H3, H4, H5, H6, H7, H8, H9, H10 and H11": "1 C at 1.08 to 1.09 Å", "O": "1 C at 1.23 Å", "N1 and N2": "1 C at 1.31 to 1.33 Å and 1 N at 1.34 Å (C–N–N 112 to 114°)", "S1 and S2": "2 C at 1.72 to 1.83 Å (86 to 100° apart)", "Cl": "1 C at 1.74 Å"}, "lowest_mixture_of_other_formulas": [{"formula": "C", "share_of_atoms": 0.477}, {"formula": "NH4Cl", "space_group": "P-43m", "share_of_atoms": 0.182, "formation_energy_eV_per_atom": -0.706, "structure_is_from": "the Materials Project"}, {"formula": "(NH4)2S5", "space_group": "P2_1/c", "share_of_atoms": 0.171, "formation_energy_eV_per_atom": -0.3, "structure_is_from": "the Materials Project"}, {"formula": "H2O", "space_group": "R-3", "share_of_atoms": 0.091, "formation_energy_eV_per_atom": -1.067, "structure_is_from": "the Materials Project"}, {"formula": "(NH4)2S", "space_group": "Fm-3m", "share_of_atoms": 0.042, "formation_energy_eV_per_atom": -0.377, "structure_is_from": "OQMD"}, {"formula": "CH4", "space_group": "I-43m", "share_of_atoms": 0.038, "formation_energy_eV_per_atom": -0.258, "structure_is_from": "the Materials Project"}], "energy_above_that_mixture_meV_per_atom": 301}, "measured": ["Measured at an unlisted temperature: a = 8.174 Å, b = 8.941 Å, c = 12.331 Å, α = 105.11°, β = 93.31° and γ = 111.56° (Dou et al., New Journal of Chemistry, 2022; COD 7061444). The relaxed volume is 6.5% smaller. In the measured cell, the relaxed fractional coordinates put every atom but H within 0.17 Å of its measured place, and every H within 0.35 Å. A measured place of H is often rough, above all where it was found with X-rays, which hardly see H and put it too near the atom that it is bonded to."], "notes_on_the_results": {"notes": ["DFT reaches this structure both by itself and after a learned potential has taken the relaxation's first steps. No distortion of lower symmetry was looked for, except any that an order of spins or orbitals brings, so the crystal may be unstable against one.", "Its volume ends 7% smaller than in the measured structure from which it began. The calculation leaves out thermal and zero-point expansion.", "The strongest bonds, judged by their lengths, form separate C₁₆H₁₁ON₂S₂Cl groups, and the shortest contact between those is H–H at 2.23 Å. Between atoms other than H it is C–O at 2.94 Å.", "No moments survive from a start with parallel spins.", "The band gap is indirect, from a point near k = (−0.25, 0.1, 0.13) to the zone-boundary point k = (0, 0.5, −0.5). The least direct gap lies at Γ. Here k is in the reciprocal axes of the conventional cell."]}, "run_times": {"relaxation_and_ground_state": ["The learned potential PET-MAD, first guess at the structure, which DFT may not use (66 atoms): 54 s on 4 vCPUs (AMD EPYC).", "r²SCAN+rVV10 single point, 2 runs (66 atoms, spin-polarised): 41 s (12 k-points) and 44 s (18 k-points) on 16 vCPUs (Intel Xeon).", "r²SCAN+rVV10 relaxation, 4 runs (66 atoms): from 41 s (12 k-points, 7 steps) to 61 s (12 k-points, 9 steps) on 16 vCPUs (Intel Xeon), summing to 3.3 min.", "r²SCAN+rVV10 single point with band energies, 2 runs (66 atoms, 18 k-points): 40 s (bands at 45 k-points) and 86 s (bands at 95 k-points) on 16 vCPUs (Intel Xeon).", "Together these used 1.9 vCPU-hours."]}}